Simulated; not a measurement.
{"formula": "BaCuIrO6", "space_group": "C2", "property": "magnetic ground state among collinear orders", "method": {"name": "r²SCAN", "program": "The DFT code, and the DFT code for spin–orbit coupling, in r²SCAN's locally collinear form", "known_error": "On insulators without a U in our tests, it told rightly whether a magnet has a net moment or is an antiferromagnet in 124 of 135, missed measured ordered moments by 0.4 μB on average, and gave an order to 9 of 22 that really have none. Its competing phases and elements may have used one too. Put on one zero, their energies agreed within 0.13 meV per atom in nine of ten, but about one magnetic run in fifty ended in another state."}, "notes": ["The moments are spins alone, and a site's is that within a sphere whose radius is about 0.4 of its atom's shortest bond. That holds only a third to three quarters of a 4d or 5d ion's spin.", "A label such as O1 counts that element's sites, in the structure's order.", "The values with spin–orbit coupling rest on a further run, with no atom moved and the spins started along c. All the others leave it out.", "r²SCAN binds monovalent Cu in oxides too weakly against divalent Cu and the metal, by about 0.1 eV for each Cu atom in our test against measurement. So it makes Cu₂O unstable against CuO and Cu, though the real one is stable.", "The magnetic orders were compared without spin–orbit coupling, which is strong on Ir, and can change which is lowest."], "caution": "Some of these results are doubtful; see the notes after them.", "structure": {"cell": {"a": 5.481, "b": 8.625, "c": 5.624, "beta": 94.76}, "sites": [["Ba", "2a", 0, 0, 0], ["Cu", "2b", 0, 0.7003, 0.5], ["Ir", "2b", 0, 0.358, 0.5], ["O", "4c", 0.1158, 0.5404, 0.6852], ["O", "4c", 0.1589, 0.2459, 0.7319], ["O", "4c", 0.1979, 0.8469, 0.661]], "relaxed_in": "r²SCAN", "starting_structure": "a calculated one from the Alexandria database"}, "values": {"magnetic_order": "antiferromagnetic", "kind_of_order_is_decided_in_this_method": true, "net_moment_μB_per_formula_unit": 0.0, "site_moments_μB": {"Cu": [0.04, -0.04], "Ir": [0.56, -0.56], "O1": [0.16, -0.16, 0.1, -0.1], "O2": [0.15, -0.15], "O3": [0.11, -0.11]}, "with_spin_orbit": {"sizes_of_spin_moments_μB": {"Ir": 0.52, "O": {"from": 0.09, "to": 0.16}}}, "without_it_on_the_same_k_points": {"sizes_of_spin_moments_μB": {"Ir": 0.57, "O": {"from": 0.1, "to": 0.16}}}, "list_of_orders": [{"order": "the ground state's order (spins opposed in half of the Ir–Ir pairs at 5.11 Å and all at 5.63 Å)", "energy_meV_per_magnetic_atom": -9.1}, {"order": "spins opposed in half of the Ir–Ir pairs at 5.11 Å and half at 5.63 Å", "energy_meV_per_magnetic_atom": -7.9}, {"order": "spins opposed in half of the Ir–Ir pairs at 5.11 Å and none at 5.63 Å", "energy_meV_per_magnetic_atom": -5.9}, {"order": "spins opposed in none of the Ir–Ir pairs at 5.11 Å and all at 5.63 Å", "energy_meV_per_magnetic_atom": -3.8}, {"order": "parallel spins", "energy_meV_per_magnetic_atom": 0}, {"order": "spins opposed in all of the Ir–Ir pairs at 5.11 Å and all at 5.63 Å", "energy_meV_per_magnetic_atom": 5.5}]}, "ground_state": {"method": "r²SCAN", "program": "The DFT code, and the DFT code for spin–orbit coupling, in r²SCAN's locally collinear form", "energy_above_hull_meV_per_atom": 76}, "notes_on_the_results": {"notes": ["By their coarse meshes of k-points, the list's energies can be several meV off.", "Spins are opposed in half of the Ir–Ir pairs at 5.11 Å and in all at 5.48 Å. The spins form alternating (1 1 −1) layers, 3.7 Å apart.", "This is the lowest state found from eight collinear starts. The list's distances and energies, per Ir, are from rougher runs with fewer k-points, on the structure relaxed from parallel spins. With the two compared states relaxed and with the full k-points, this state lies 9.7 meV per Ir below parallel spins. The list leaves out further states, from +9.5 up.", "Without a U, the gap in r²SCAN of a compound with moments on an open d shell can be several times too narrow.", "The two runs' gaps are 0.50 eV with the coupling and 0.59 eV without it, and the gap that is given adds that change to the ground state's own. The spins' common axis was held where it started, and another may be lower in energy.", "With spin–orbit coupling, Ir's spin density can point many ways within each atom, and r²SCAN has no unique form for that. The run with it takes the locally collinear form, which follows the spin's direction at each point. The gap and Ir's spin can depend strongly on that choice, and on the code. The projected form, which is the DFT code's default and takes only the spin along one axis, tends to give narrower gaps, and the multicollinear form wider ones. None is known to be the most accurate.", "The integral of the spin density's size, whatever its direction, is 1.96 μB per formula unit with the coupling and 2.05 without it."]}}